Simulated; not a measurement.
{"formula": "MgTiO3", "space_group": "R-3", "property": "the electronic and static permittivities, Born charges and optical vibrations at Γ", "method": {"name": "the dielectric response, starting from the crystal as relaxed in r²SCAN+D4", "program": "our DFT code", "run_in": "r²SCAN+D4", "as_run": ["Our DFT code calculated the response to a field by perturbation theory in r²SCAN, and the vibrations at Γ from displacements in r²SCAN+D4, for the relaxed crystal."], "by_quantity": ["birefringence: r²SCAN, of the electrons alone, at long wavelengths; in size", "electronic permittivity: r²SCAN", "refractive index: r²SCAN, of the electrons alone, at long wavelengths"], "in_general": "Perturbation theory gives the electronic permittivity and, except in most magnets, the Born charges. Where it can't take the ground state's functional, another stands in. Harmonic vibrations give the ions' part. Against measurements, r²SCAN's electronic permittivity was typically 5% off (HSE06's 2%), at worst 31% high or 66% low, and the top frequency 3%. Across 120 crystals, r²SCAN's static permittivity was typically 4% off below 20, and 21% above. Our DFT code gives the electrons' response and force constants. A repeat uses VASP. Our own scripts take slopes where runs give only forces or Berry phases, impose symmetry and sum rules, find the modes, and apply Gonze and Lee's formulas."}, "notes": ["Our DFT code calculated the response to a field by perturbation theory in r²SCAN, and the vibrations at Γ from displacements in r²SCAN+D4, for the relaxed crystal."], "structure": {"cell": {"a": 5.043, "c": 13.835}, "sites": [["Mg", "6c", 0, 0, 0.1453], ["Ti", "6c", 0, 0, 0.3561], ["O", "18f", 0.0179, 0.3715, 0.9199]], "relaxed_in": "r²SCAN+D4", "starting_structure": "a measured one from the Crystallography Open Database"}, "values": {"electronic_permittivity": "4.38 (in r²SCAN)", "static_permittivity": 17.7, "refractive_index": "2.093 (in r²SCAN)", "birefringence": "0.271 (in r²SCAN)", "lowest_optical_vibration_at_Γ_in_cm⁻¹": 229, "highest_vibration_at_Γ_without_the_longitudinal_shift_in_cm⁻¹": 722, "highest_vibration_at_Γ_with_the_longitudinal_shift_in_cm⁻¹": 820}, "notes_on_the_results": {"notes": ["Electronic permittivity ε∞, with the ions held: 4.75 in the plane of a and b and 3.64 along c, with a mean of 4.38. Well below the gap and above the vibrations, the mean gives a refractive index of 2.093, and the birefringence is 0.271, with the lower index for a field along c.", "Born charges in e, as means over directions: Mg +2.40 (principal values +2.26, +2.26 and +2.68), Ti +4.65 (principal values +2.94, +5.51 and +5.51), O −2.35 (principal values −3.59, −2.15 and −1.32).", "Static permittivity, with the ions free and the cell held: 20.7 in the plane of a and b and 11.5 along c, with a mean of 17.7. Of the 13.3 that the ions add to the mean, 4.14 comes from the vibration at 331 cm⁻¹ (kinetic energy 54% Mg and 39% O), 3.57 from that at 272 cm⁻¹ (43% O, 36% Ti and 22% Mg) and 1.92 from that at 312 cm⁻¹ (58% O and 41% Mg). The polar vibrations' mean frequency, weighted by what each adds and taken over inverse squares, is 332 cm⁻¹.", "Optical vibrations at Γ, without the longitudinal shift, run from 229 to 722 cm⁻¹, and number 27. The lowest one's kinetic energy is 77% Ti and 21% Mg, and the highest one's 98% O. With the field that a long polar wave brings, the highest frequency in any direction is 820 cm⁻¹, and that vibration's kinetic energy is 66% O and 27% Ti."]}, "run_times": {"this_calculation": ["Our DFT code, r²SCAN+D4 finite-difference Γ-point phonons with their ground state (10 atoms, 98 k-points): 2.1 min on 16 vCPUs (Intel Xeon).", "Our DFT code, r²SCAN DFPT permittivity and Born charges with their ground state (10 atoms, 98 k-points): 88 s on 16 vCPUs (Intel Xeon).", "Together these used 58 vCPU-minutes."]}}